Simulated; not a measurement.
{"formula": "Cu2Zn(SO3)2·2H2O", "space_group": "P2_1/c", "property": "band gap", "method": {"name": "HSE06, without phonons or spin–orbit coupling, but for the values that name the coupling", "program": "dft", "known_error": "In our tests on crystals other than halides to which it gave 4 to 6 eV, HSE06 missed 14 measured band gaps by 0.4 eV on average, nearly always too narrow, and 28 edges of absorption by as much, either way."}, "notes": ["Coordinates of k are in the reciprocal axes of the conventional cell.", "The remaining notes are on the crystal's structure and ground state.", "r²SCAN binds monovalent Cu in oxides too weakly against divalent Cu and the metal, by about 0.1 eV for each Cu atom in our test against measurement. So it makes Cu₂O unstable against CuO and Cu, though the real one is stable."], "values": {"band_gap_eV": 5.51, "gap_type": "indirect", "valence_top_at": "zone-boundary point k = (0.5, 0.5, −0.5)", "conduction_bottom_at": "zone-boundary point k = (0, 0.5, 0.5)", "least_direct_gap_eV": 5.67, "least_direct_gap_at": "zone-boundary point k = (0, 0.5, 0.5)", "band_gap_with_spin_orbit_eV": 5.49}, "structure": {"cell": {"a": 5.607, "b": 7.781, "c": 9.621, "beta": 123.03}, "sites": [["Cu", "4e", 0.1924, 0.1202, 0.4521], ["Zn", "2a", 0, 0, 0], ["H", "4e", 0.504, 0.6109, 0.6253], ["H", "4e", 0.4757, 0.5873, 0.3545], ["S", "4e", 0.1274, 0.632, 0.8644], ["O", "4e", 0.0404, 0.242, 0.5851], ["O", "4e", 0.0491, 0.1424, 0.825], ["O", "4e", 0.3999, 0.731, 0.9244], ["O", "4e", 0.4302, 0.5147, 0.6551]], "relaxed_in": "r²SCAN", "starting_structure": "a measured one from the Crystallography Open Database"}, "ground_state": {"method": "r²SCAN", "program": "dft", "energy_above_hull_meV_per_atom": 89, "band_gap_eV": 4.05, "magnetic_order": "none"}, "notes_on_the_results": {"notes": ["The gap with spin–orbit coupling is HSE06's, less the 0.02 eV that the coupling takes from the gap in r²SCAN on this structure."]}, "run_times": {"this_property": ["HSE06 single point with band energies (34 atoms, 16 k-points, bands at 6 k-points): 28 s on 16 vCPUs (AMD EPYC).", "r²SCAN+SOC single point with band energies (34 atoms, 24 k-points, with a search for the band edges over many further k-points): 24 s on 16 vCPUs (AMD EPYC).", "Together these used 14 vCPU-minutes.", "Of these, the runs added for a study of the band edges with spin–orbit coupling (methods run: r²SCAN+SOC) used 6.4 vCPU-minutes.", "A calculation may also rest on runs that weren't added for it."]}}